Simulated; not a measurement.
{"formula": "RbAlO2", "space_group": "Fd-3m", "property": "dielectric response", "method": {"name": "r²SCAN perturbation theory, at 0 K", "program": "dft", "known_error": "In our tests against measurements, in r²SCAN, electronic permittivities of main-group and closed-shell compounds were typically 4% too high (65 crystals)."}, "notes": ["The indices and the reflectance, at normal incidence, hold well below the gap and above the vibrations, and the polarisability is by Clausius and Mossotti's relation.", "Tensors have x along a and y in the plane of a and b, and a Born tensor is that of the atom at its site's listed position, with a row for each direction of the field.", "The listed frequencies are harmonic, at Γ and transverse, with each degenerate set given once, and a negative one is imaginary. Stability away from Γ wasn't calculated.", "The remaining notes are on the crystal's structure and ground state.", "A real form can lie above another if it is made at high pressure or temperature. DFT can also misrank two forms, as r²SCAN puts rutile above anatase, and hcp Co above bcc.", "The gap in r²SCAN is typically 20 to 30% too narrow, by our tests."], "caution": "The crystal's structure or ground state is in some doubt; see the notes after the results.", "values": {"static_permittivity": null, "electronic_permittivity": 2.66, "ionic_permittivity": null, "refractive_index": 1.63, "principal_refractive_indices": [1.631, 1.631, 1.631], "birefringence": 0.0, "reflectance_below_the_gap": 0.058, "electronic_polarisability_Å3_per_formula_unit": 5.49, "static_permittivity_tensor": null, "electronic_permittivity_tensor": [[2.66, 0, 0], [0, 2.66, 0], [0, 0, 2.66]], "born_charges_e": [{"site": "Rb", "mean": 1.25}, {"site": "Al", "mean": 2.49}, {"site": "O", "mean": -1.87, "tensor": [[-1.87, -0.38, -0.38], [-0.38, -1.87, -0.38], [-0.38, -0.38, -1.87]]}], "infrared_active_frequencies_cm-1": [60, 389, 921], "permittivity_that_each_adds": null, "other_optical_frequencies_cm-1": [-132, 87, 301, 595, 953], "highest_polar_longitudinal_frequency_cm-1": 995}, "structure": {"origin_choice": 2, "cell": {"a": 8.024}, "sites": [["Rb", "8a", 0.125, 0.125, 0.125], ["Al", "8b", 0.375, 0.375, 0.375], ["O", "16d", 0.5, 0.5, 0.5]], "relaxed_in": "r²SCAN", "starting_structure": "a calculated one from the Materials Project"}, "ground_state": {"method": "r²SCAN", "program": "dft", "energy_above_hull_meV_per_atom": 22, "magnetic_order": "none"}, "notes_on_the_results": {"notes": ["The static permittivity is too unsure to count as a result. A vibration at Γ is imaginary, at 132i cm⁻¹, so in r²SCAN the crystal would distort, unless zero-point motion or heat holds it. The ions' response holds only at a minimum. Moving the atoms along the vibration at 132i cm⁻¹ would lower the space group to I-42d, R32 or Ima2, or further, depending on how its components are combined. As calculated, the static permittivity would be 19.0.", "The lowest optical vibration's kinetic energy is 100% O, and the highest one's 100% O.", "The structure's symmetry forbids piezoelectricity.", "The remaining notes are on the crystal's structure and ground state.", "The crystal lies 22 meV per atom above another structure of this formula, one from OQMD in space group Pbca."]}, "run_times": {"this_property": ["r²SCAN DFPT Γ-point phonons, permittivity and Born charges with their ground state (8 atoms, 4×4×4 k-mesh, further k-points of its own for the field's response): 28 s on 4 vCPUs (AMD EPYC)."]}}